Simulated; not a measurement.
{"formula": "Pb2ZrTiO6", "space_group": "I4mm", "property": "vacancy", "of": {"defect": "O vacancy", "site": ["O", "8c", 0.2427, 0.2427, 0.6829], "charge": 0}, "method": {"name": "r²SCAN supercell, relaxed in a fixed cell", "program": "dft", "known_error": "In 25 pure metals the vacancy's energy was 0.3 eV from the measured one on average and up to 1.1 eV off, and O's in twelve oxides 0.8 eV and up to 1.9; no alloy or metallic compound was checked, and of magnetic compounds only two oxides, whose O vacancies were 0.3 and 0.9 eV too high."}, "notes": ["It is in a supercell of 80 atoms that repeats every 11.4 Å.", "In the compound the chemical potential of O is at most its element's, and wherever it is lower, the vacancy costs less by as much.", "Only the neutral defect was calculated, though in a crystal with a gap a charged one may cost less.", "An element's sites are numbered in the order in which the structure lists them.", "The values leave out spin–orbit coupling.", "The remaining notes are on the crystal's structure and ground state.", "The gap in r²SCAN is typically 20 to 30% too narrow, by our tests."], "caution": "The crystal's structure or ground state is in some doubt; see the notes after the results.", "structure": {"cell": {"a": 5.679, "c": 8.428}, "sites": [["Pb", "4b", 0, 0.5, 0], ["Zr", "2a", 0, 0, 0.2235], ["Ti", "2a", 0, 0, 0.7208], ["O", "2a", 0, 0, 0.4527], ["O", "2a", 0, 0, 0.9351], ["O", "8c", 0.2427, 0.2427, 0.6829]], "relaxed_in": "r²SCAN", "starting_structure": "an ordered model of a disordered alloy, made by putting other elements into a structure from the Materials Project or the Crystallography Open Database and relaxing it with the learned potential PET-OMat"}, "values": {"formation_energy_with_its_atom_put_in_its_element_eV": 5.19, "the_same_with_no_atom_moved_eV": 5.59, "element_as": "O₂ molecules", "change_of_net_moment_muB": 0.0}, "ground_state": {"method": "r²SCAN", "program": "dft", "energy_above_hull_meV_per_atom": 31, "magnetic_order": "none"}, "notes_on_the_results": {"notes": ["Of the sites that DFT relaxed, the cheapest is O3.", "Relaxing moves the nearest atoms: 1 Ti by 0.13 Å outwards; 1 Zr by 0.13 Å outwards. The distances that shorten by 0.4 Å or more, to under 3.6 Å, are 1 Pb–Pb from 4.02 to 3.45 Å and 1 O–O from 4.02 to 3.59 Å.", "The crystal's gap in r²SCAN is 2.61 eV, and the vacancy leaves 2.0 electrons in it, about 1.6 eV above the valence band.", "A learned potential (PET-OMat) gave DFT its first guesses, and found no other low minimum by pushing the atoms around this vacancy. Also relaxed: O2, 0.28 eV higher (its largest move is Ti's 0.46 Å, its shortest new contact is O–Ti at 1.86 Å and its highest filled level lies about 1.9 eV above the valence band); O1, 0.32 eV higher (its largest move is Zr's 0.38 Å and its highest filled level lies about 1.9 eV above the valence band).", "The remaining notes are on the crystal's structure and ground state.", "Another structure of this formula, one from the Materials Project in space group P4mm, lies 10 meV per atom below the crystal."]}, "run_times": {"this_property": ["The learned potential PET-OMat, relaxations of a supercell with a vacancy (79 atoms, 3 defect positions): 63 s on 16 vCPUs (Intel Xeon).", "r²SCAN relaxation in a fixed cell, 6 runs (2×2×2 k-mesh): from 32 s to 55 s (both of those: 79 atoms, 14 steps) on 16 vCPUs (AMD EPYC), summing to 4.2 min.", "r²SCAN single point, 13 runs: from 16 s (79 atoms, 2×2×2 k-mesh) to 47 s (80 atoms, 16 k-points) on 16 vCPUs (AMD EPYC), summing to 6.4 min.", "r²SCAN single point, 4 runs: from 6 s (10 atoms, 128 k-points) to 48 s (79 atoms, 2×2×2 k-mesh) on 4 vCPUs (AMD EPYC), summing to 1.7 min.", "Together these used 3.2 vCPU-hours.", "Its runs, timed or not, include those on the perfect crystal, but not any shared ones behind its element's energy."]}}